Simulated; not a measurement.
{"series": "Binding of Br⁻, to give Au(III) with n × bromide, at a net charge of +3 − n", "what_changes": "the number of ligands, n", "about": "These values are gathered from the members' own records, and the series may have further members that aren't given here. A pair of members is compared in the methods that have both. The methods disagree on it if two put it in opposite orders, each by more than any stated margin, and it's otherwise too close to tell if one is within that margin. Signs are counted likewise. A percentage is null where the mean size is within the margin. Agreement between methods doesn't show that they're right.", "quantities": [{"quantity": "log₁₀ K of binding, with 12 outer waters", "methods_and_checks": ["Single points in def2-TZVPD and SMD water, with any CCSD(T) in a local approximation (DLPNO) and near its basis limit, on B3LYP-D4's structures and vibrations of the lowest forms that a learned potential proposed, at 25 °C. Any CCSD(T) has ωB97M-V's outer waters. All methods share their arrangements, which scatter by about 6 kJ/mol a solute, so small differences between members may be chance. Against 553 binding constants that were measured, or follow from measured constants, ωB97M-V's values with 12 outer waters were 2.5 powers of ten off on average (50% of their mean size), with a mean error of +1.8. The other methods' average misses were: PBE0-D3(BJ) 3.3, r²SCAN-D4 2.9, CCSD(T) 2.5 (on 131). Between like-charged cases that differ only in the ion or the ligand, the 2741 changes were off by 67% of their measured mean size, and 92% of the 1754 of a power of ten or more had the right sign. Within one oxidation state, the 2708 changes were off by 67% of their measured mean size, and 92% of the 1736 of a power of ten or more had the right sign. The check of ωB97M-V, whose marks were 2 powers of ten, 50% and 85%, was missed."], "members": [{"member": "n = 1", "note": "[Au(H₂O)₄]³⁺ + Br⁻ ⇌ [AuBr(H₂O)₃]²⁺ + H₂O.", "ωB97M-V": 10.8, "PBE0-D3(BJ)": 11.9, "r²SCAN-D4": 9.9, "CCSD(T)": 15.5}, {"member": "n = 2", "note": "[AuBr(H₂O)₃]²⁺ + Br⁻ ⇌ [AuBr₂(H₂O)₂]⁺ + H₂O.", "ωB97M-V": 7.8, "PBE0-D3(BJ)": 7.6, "r²SCAN-D4": 6.6, "CCSD(T)": 10.2}, {"member": "n = 3", "note": "[AuBr₂(H₂O)₂]⁺ + Br⁻ ⇌ [AuBr₃(H₂O)] + H₂O.", "ωB97M-V": 5.9, "PBE0-D3(BJ)": 5.9, "r²SCAN-D4": 4.4, "CCSD(T)": 7.5}, {"member": "n = 4", "note": "[AuBr₃(H₂O)] + Br⁻ ⇌ [AuBr₄]⁻ + H₂O.", "ωB97M-V": 6.7, "PBE0-D3(BJ)": 6.6, "r²SCAN-D4": 4.9, "CCSD(T)": 8.0}], "agreement": {"margin": 0.5, "all methods": {"on_each_member's_sign": {"agree": 4, "disagree": 0}, "on_each_pair's_order": {"agree": 5, "disagree": 0, "too_close_to_tell": 1}}, "PBE0-D3(BJ) against ωB97M-V": {"on_each_member's_sign": {"agree": 4, "disagree": 0}, "on_each_pair's_order": {"agree": 6, "disagree": 0}, "mean_difference": 0.2, "mean_absolute_difference_as_percent_of_the_mean_size": 4.5, "mean_absolute_difference_in_changes_between_members_as_percent_of_their_mean_size": 25.3}, "r²SCAN-D4 against ωB97M-V": {"on_each_member's_sign": {"agree": 4, "disagree": 0}, "on_each_pair's_order": {"agree": 5, "disagree": 0, "too_close_to_tell": 1}, "mean_difference": -1.35, "mean_absolute_difference_as_percent_of_the_mean_size": 17.3, "mean_absolute_difference_in_changes_between_members_as_percent_of_their_mean_size": 19.0}, "CCSD(T) against ωB97M-V": {"on_each_member's_sign": {"agree": 4, "disagree": 0}, "on_each_pair's_order": {"agree": 5, "disagree": 0, "too_close_to_tell": 1}, "mean_difference": 2.5, "mean_absolute_difference_as_percent_of_the_mean_size": 32.1, "mean_absolute_difference_in_changes_between_members_as_percent_of_their_mean_size": 69.6}}}, {"quantity": "log₁₀ K of binding, with no outer waters", "methods_and_checks": ["Single points in def2-TZVPD and SMD water, with any CCSD(T) in a local approximation (DLPNO) and near its basis limit, on B3LYP-D4's structures and vibrations of the lowest forms that a learned potential proposed, at 25 °C. Each species' form was chosen by ωB97M-V, allowing for outer waters, and so needn't be its lowest without them, or in another method. Against 553 binding constants that were measured, or follow from measured constants, ωB97M-V's values with no outer waters were 9.3 powers of ten off on average (185% of their mean size), with a mean error of +9.3. The other methods' average misses were: PBE0-D3(BJ) 10.0, r²SCAN-D4 10.1, LC-ωPBE-D3(BJ) 10.4, CCSD(T) 9.1 (on 188). Between like-charged cases that differ only in the ion or the ligand, the 2741 changes were off by 121% of their measured mean size, and 93% of the 1754 of a power of ten or more had the right sign. Within one oxidation state, the 2708 changes were off by 120% of their measured mean size, and 93% of the 1736 of a power of ten or more had the right sign. The check of ωB97M-V, whose marks were 2 powers of ten, 50% and 85%, was missed."], "members": [{"member": "n = 1", "note": "[Au(H₂O)₄]³⁺ + Br⁻ ⇌ [AuBr(H₂O)₃]²⁺ + H₂O.", "ωB97M-V": 26.8, "PBE0-D3(BJ)": 28.2, "r²SCAN-D4": 27.5, "LC-ωPBE-D3(BJ)": 26.6, "CCSD(T)": 31.5}, {"member": "n = 2", "note": "[AuBr(H₂O)₃]²⁺ + Br⁻ ⇌ [AuBr₂(H₂O)₂]⁺ + H₂O.", "ωB97M-V": 26.3, "PBE0-D3(BJ)": 27.5, "r²SCAN-D4": 26.6, "LC-ωPBE-D3(BJ)": 26.2, "CCSD(T)": 28.6}, {"member": "n = 3", "note": "[AuBr₂(H₂O)₂]⁺ + Br⁻ ⇌ [AuBr₃(H₂O)] + H₂O.", "ωB97M-V": 19.3, "PBE0-D3(BJ)": 20.9, "r²SCAN-D4": 20.3, "LC-ωPBE-D3(BJ)": 19.6, "CCSD(T)": 20.8}, {"member": "n = 4", "note": "[AuBr₃(H₂O)] + Br⁻ ⇌ [AuBr₄]⁻ + H₂O.", "ωB97M-V": 15.5, "PBE0-D3(BJ)": 16.7, "r²SCAN-D4": 15.8, "LC-ωPBE-D3(BJ)": 15.8, "CCSD(T)": 16.9}], "agreement": {"margin": 0.5, "all methods": {"on_each_member's_sign": {"agree": 4, "disagree": 0}, "on_each_pair's_order": {"agree": 5, "disagree": 0, "too_close_to_tell": 1}}, "PBE0-D3(BJ) against ωB97M-V": {"on_each_member's_sign": {"agree": 4, "disagree": 0}, "on_each_pair's_order": {"agree": 5, "disagree": 0, "too_close_to_tell": 1}, "mean_difference": 1.35, "mean_absolute_difference_as_percent_of_the_mean_size": 6.1, "mean_absolute_difference_in_changes_between_members_as_percent_of_their_mean_size": 3.4}, "r²SCAN-D4 against ωB97M-V": {"on_each_member's_sign": {"agree": 4, "disagree": 0}, "on_each_pair's_order": {"agree": 5, "disagree": 0, "too_close_to_tell": 1}, "mean_difference": 0.575, "mean_absolute_difference_as_percent_of_the_mean_size": 2.6, "mean_absolute_difference_in_changes_between_members_as_percent_of_their_mean_size": 6.1}, "LC-ωPBE-D3(BJ) against ωB97M-V": {"on_each_member's_sign": {"agree": 4, "disagree": 0}, "on_each_pair's_order": {"agree": 5, "disagree": 0, "too_close_to_tell": 1}, "mean_difference": 0.075, "mean_absolute_difference_as_percent_of_the_mean_size": 1.0, "mean_absolute_difference_in_changes_between_members_as_percent_of_their_mean_size": 4.6}, "CCSD(T) against ωB97M-V": {"on_each_member's_sign": {"agree": 4, "disagree": 0}, "on_each_pair's_order": {"agree": 5, "disagree": 0, "too_close_to_tell": 1}, "mean_difference": 2.47, "mean_absolute_difference_as_percent_of_the_mean_size": 11.3, "mean_absolute_difference_in_changes_between_members_as_percent_of_their_mean_size": 26.2}}}, {"quantity": "the product's shortest bond from the centre to that ligand, in Å", "methods_and_checks": ["B3LYP-D4 in C-PCM water, with no outer waters. Each species' form was chosen by ωB97M-V, allowing for outer waters, and so needn't be its lowest without them, or in another method."], "members": [{"member": "n = 1", "note": "In [AuBr(H₂O)₃]²⁺.", "B3LYP-D4": 2.414}, {"member": "n = 2", "note": "In [AuBr₂(H₂O)₂]⁺.", "B3LYP-D4": 2.409}, {"member": "n = 3", "note": "In [AuBr₃(H₂O)].", "B3LYP-D4": 2.415}, {"member": "n = 4", "note": "In [AuBr₄]⁻.", "B3LYP-D4": 2.49}]}]}